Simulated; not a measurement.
{"formula": "Cs2TiBr4", "space_group": "I4/mmm", "property": "magnetic ground state among collinear orders", "method": {"name": "r²SCAN+U+rVV10 (U = 1.4 eV on Ti)", "program": "dft", "known_error": "On oxides and halides with a U in our tests, it told rightly whether a magnet has a net moment or is an antiferromagnet in 158 of 184, missed measured ordered moments by 0.3 μB on average, and gave an order to 10 of 11 that really have none. Its competing phases and elements may have used any of our builds. Put on one zero, their energies agreed within 0.13 meV per atom in nine of ten, but about one magnetic run in fifty ended in another state."}, "notes": ["The moments are spins alone, and a site's is that within a sphere whose radius is about 0.4 of its atom's shortest bond.", "In our tests on five chlorides and bromides, the gap in r²SCAN with a U was up to 1.5 eV too narrow."], "caution": "Some of these results are doubtful; see the notes after them.", "structure": {"cell": {"a": 5.399, "c": 17.618}, "sites": [["Cs", "4e", 0, 0, 0.3579], ["Ti", "2a", 0, 0, 0], ["Br", "4c", 0, 0.5, 0], ["Br", "4e", 0, 0, 0.1547]], "relaxed_in": "r²SCAN+U+rVV10 (U = 1.4 eV on Ti)", "starting_structure": "a calculated one from the Alexandria database"}, "values": {"magnetic_order": "antiferromagnetic", "kind_of_order_is_decided_in_this_method": true, "net_moment_μB_per_formula_unit": 0.0, "site_moments_μB": {"Ti": [1.63, -1.63]}, "list_of_orders": [{"order": "the ground state's order (spins opposed in all of the Ti–Ti pairs at 5.41 Å and half at 9.60 Å)", "energy_meV_per_magnetic_atom": -16.9}, {"order": "spins opposed in half of the Ti–Ti pairs at 5.41 Å and half at 9.60 Å", "energy_meV_per_magnetic_atom": -8.8}, {"order": "spins opposed in none of the Ti–Ti pairs at 5.41 Å and all at 9.60 Å", "energy_meV_per_magnetic_atom": 0.0}, {"order": "parallel spins", "energy_meV_per_magnetic_atom": 0}]}, "ground_state": {"method": "r²SCAN+U+rVV10", "program": "dft", "energy_above_hull_meV_per_atom": 17}, "notes_on_the_results": {"notes": ["By their coarse meshes of k-points, the list's energies can be several meV off.", "Spins are opposed in all of the Ti–Ti pairs at 5.40 Å and in none at 7.63 Å. The spins form alternating (110) layers, 3.8 Å apart. The pairs that Br bridges at over 140° are Ti–Br–Ti at 5.40 Å (180°), all opposed.", "This is the lowest state found from five collinear starts. The list's distances and energies, per Ti, are from rougher runs with fewer k-points, on the structure relaxed from parallel spins. With the two compared states relaxed and with the full k-points, this state lies 17.0 meV per Ti below parallel spins. The list leaves out the state without moments, which lies at +1792.", "The electrons with a U may settle in several states, and this is the lowest that a search found in this cell. The orbitals with a U have less symmetry than the starting structure, and the atoms were free to follow. A run that starts from free atoms' orbitals, with high parallel spins, ends instead in another insulating state. That lies 15 meV per atom above the lowest state that a search of the orbitals finds, with both on a starting guess that a learned potential had relaxed and DFT hadn't."]}}